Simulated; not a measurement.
{"formula": "BaMg2Si2O7", "space_group": "C2/c", "property": "Seebeck coefficient against doping and temperature", "of": {"carriers": "electrons"}, "method": {"name": "Boltzmann equation at a constant relaxation time, on HSE06's bands with spin–orbit coupling, as our own script fitted them to its levels and r²SCAN's", "program": "The DFT code and BoltzTraP2 26.3.1", "known_error": "In our only tests with gaps over 1 eV in r²SCAN, on three oxides and TiCoSb, whose gaps reach 2.2 eV, it fell short of all 14 measured coefficients, typically by a third. Our checks add no k-points between the lines that a note describes, so a value can occasionally be off by several times what they show, above all where many bands cross near an edge, as in a supercell."}, "notes": ["Each mass is that of one parabolic band with as many electrons and the same conductivity or Seebeck coefficient.", "The values without an axis are for grains of all orientations side by side. In so low a symmetry the axes are the conductivity's principal ones, which are found anew at each doping and temperature.", "While one sign of carrier conducts, the coefficient depends on how the relaxation time changes with energy, and not on its length. The second set of values has scattering in proportion to the density of states, which in doped crystals missed measurements by more, nearly always falling short, and sometimes had the wrong sign.", "The highest power factor is sought among the dopings of 10¹⁷ to 10²¹ per cm³ that give the coefficient the carriers' own sign, and leave the Fermi level within 0.5 eV of the gap.", "Doping only moves the Fermi level in the static crystal's bands, which is crude at 10²¹ per cm³. Phonon drag and polarons are left out, and whether the crystal can be so doped or so heated isn't calculated.", "The remaining notes are on the crystal's structure and ground state.", "The gap in r²SCAN is typically 20 to 30% too narrow, by our tests."], "caution": "Some of these results are doubtful; see the notes after them.", "values": {"net_doping_per_cm3": [1e+18, 1e+19, 1e+20, 1e+21], "seebeck_coefficient_microvolt_per_K": {"300 K": [-384, -195, -59, null], "600 K": [-474, -279, -111, null], "900 K": [-528, -331, -150, null]}, "seebeck_coefficient_with_scattering_by_density_of_states_microvolt_per_K": {"300 K": [-340, -156, -38, null], "600 K": [-428, -235, -77, null], "900 K": [-479, -284, -110, null]}, "seebeck_coefficient_by_axis_microvolt_per_K": {"best conducting": {"300 K": [-384, -195, -59, null], "600 K": [-474, -279, -110, null], "900 K": [-528, -331, -150, null]}, "second": {"300 K": [-384, -195, -59, null], "600 K": [-474, -279, -110, null], "900 K": [-527, -331, -150, null]}, "third": {"300 K": [-384, -195, -59, null], "600 K": [-475, -280, -112, null], "900 K": [-529, -332, -152, null]}}, "conductivity_over_relaxation_time_1e18_per_ohm_m_s": {"300 K": [0.065, 0.65, 6.2, null], "600 K": [0.064, 0.63, 6.1, null], "900 K": [0.062, 0.62, 6.0, null]}, "conductivity_over_relaxation_time_by_axis_1e18_per_ohm_m_s": {"best conducting": {"300 K": [0.067, 0.67, 6.4, null], "600 K": [0.066, 0.66, 6.4, null], "900 K": [0.064, 0.64, 6.2, null]}, "second": {"300 K": [0.065, 0.64, 6.2, null], "600 K": [0.063, 0.63, 6.1, null], "900 K": [0.062, 0.62, 6.0, null]}, "third": {"300 K": [0.063, 0.63, 6.0, null], "600 K": [0.062, 0.61, 6.0, null], "900 K": [0.06, 0.6, 5.9, null]}}, "fermi_level_above_the_conduction_band_bottom_eV": {"300 K": [-0.05, 0.02, 0.18, null], "600 K": [-0.16, -0.03, 0.16, null], "900 K": [-0.28, -0.1, 0.14, null]}, "conductivity_mass_in_electron_masses": {"300 K": [0.43, 0.44, 0.45, null], "600 K": [0.44, 0.45, 0.46, null], "900 K": [0.45, 0.45, 0.47, null]}, "seebeck_mass_in_electron_masses": {"300 K": [0.43, 0.43, 0.43, null], "600 K": [0.43, 0.43, 0.44, null], "900 K": [0.43, 0.44, 0.44, null]}, "highest_power_factor_over_relaxation_time_1e10_W_per_m_K2_s": {"300 K": 2.7, "600 K": 7.6, "900 K": 14}, "doping_at_that_power_factor_per_cm3": {"300 K": 3e+19, "600 K": 7e+19, "900 K": 1e+20}, "seebeck_coefficient_at_that_power_factor_microvolt_per_K": {"300 K": -130, "600 K": -132, "900 K": -133}, "gap_of_these_bands_eV": 6.47}, "structure": {"cell": {"a": 7.245, "b": 12.688, "c": 13.755, "beta": 90.21}, "sites": [["Ba", "8f", 0.1996, 0.0179, 0.1204], ["Mg", "4e", 0, 0.2293, 0.25], ["Mg", "4e", 0, 0.7691, 0.25], ["Mg", "8f", 0.0391, 0.235, 0.5095], ["Si", "8f", 0.1762, 0.3957, 0.6207], ["Si", "8f", 0.2142, 0.3729, 0.1337], ["O", "8f", 0.0049, 0.3204, 0.8654], ["O", "8f", 0.0762, 0.2741, 0.1138], ["O", "8f", 0.0911, 0.483, 0.1204], ["O", "8f", 0.1148, 0.1158, 0.9408], ["O", "8f", 0.1704, 0.1151, 0.2957], ["O", "8f", 0.222, 0.1418, 0.7536], ["O", "8f", 0.2514, 0.1394, 0.486]], "relaxed_in": "r²SCAN", "starting_structure": "a measured one from the Crystallography Open Database"}, "ground_state": {"method": "r²SCAN", "program": "dft", "energy_above_hull_meV_per_atom": 3, "magnetic_order": "none"}, "notes_on_the_results": {"notes": ["The bands are r²SCAN's, corrected by a fit to HSE06's own levels at 36 k-points. Near the edges the fit misses a point that is left out of it by about 2 meV, on average.", "The bands have a gap of 6.47 eV, against a gap of 5.45 eV in r²SCAN with spin–orbit coupling.", "The sums count the calculated bands' states within 1.2 eV of the band edges, with BoltzTraP2's limit on the Fermi function's argument (fd._FD_XMAX) set to 60. For the second set, our script finds the mean squared velocity at each energy in bins of 0.005 meV, on up to eight randomly shifted k-meshes.", "BoltzTraP2 interpolated the bands from 520 k-points that symmetry leaves distinct, and misses further points near the edges by about 2 meV. The crystal's lattice planes lie up to 13.8 Å apart, so each k-point near a band edge was put on a line of 16 across the zone, at right angles to those planes. As a check, the sums were repeated with lines of half as many, and with a Fourier series that is smoother from one line to the next, each time with other random shifts. That changes the given tables of Seebeck coefficients and conductivities by 3% or less, with a coefficient's size taken as at least 86 μV/K and at most 500.", "A null Seebeck coefficient at one doping is where the Fermi level would lie over 0.5 eV beyond the gap, which wasn't calculated."]}, "run_times": {"this_property": ["r²SCAN+SOC single point with band energies, 6 runs (48 atoms, 16 k-points): from 42 s (bands at 6 k-points) to 2.2 min (bands at 32 k-points) on 16 vCPUs, summing to 9.1 min.", "Gaussian-process model of a hybrid's correction to the bands, 3 runs: 1 to 2 s each on 4 vCPUs (AMD EPYC), summing to 5 s.", "HSE06+SOC single point with band energies, 5 runs (48 atoms, 12 k-points, bands at 6 k-points, light settings): 6.3 to 22 min each on 8 vCPUs, summing to 80 min.", "r²SCAN+SOC single point with band energies, 8 runs (48 atoms, 16 k-points): from 1.7 min to 6.3 min (both of those: bands at 50 k-points) on 16 vCPUs (Intel Xeon), summing to 31 min.", "BoltzTraP2, band interpolation and Boltzmann transport, 3 runs (48 atoms, 30 bands): from 19 s (262 irreducible k-points) to 28 s (520 irreducible k-points) on 4 vCPUs (AMD EPYC), summing to 73 s.", "Together these used 21 vCPU-hours."]}}